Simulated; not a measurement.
{"formula": "Pd2TiTe6", "space_group": "C2/m", "property": "orbital make-up of the electronic states", "method": {"name": "r²SCAN+rVV10, with Löwdin's projections of the states", "program": "our DFT code", "known_error": "In our tests on 61 crystals, our DFT code and VASP agreed within 0.05 eV on a centre and 1 point on a share nine times in ten, but another choice of orbitals often changes a share by 10 to 60% of itself, and typically moves a centre by 0.1 eV, or by 0.3 for an early metal's d and 0.7 for a metal's p."}, "notes": ["Our DFT code projects the states on free atoms' orbitals, made orthogonal by Löwdin's method, and our own script averages over energy, so counts and shares are approximate.", "A shell's centre is the mean energy of the middle 80% of its filled states, over all its element's atoms, and its marks are the means around their 10% and 90% points. Its count includes its share of the bonds, so a formally empty shell has one too.", "Energies are from the Fermi level, and states are counted down to −12 eV, or −17 for Ti 3d, Te 5s and Te 5p. A shell may have gaps between its marks, so its centre is a mean and needn't be a level. Weight in a distant band can pull a mark far out, and the centre too.", "Densities of states are of both spins, and are converged to about 5%, except beside narrow peaks and in dips. Those at the Fermi level are averaged over about 0.1 eV, so beside a steep edge they take in its tail.", "The rest of the states lies in shells that aren't named, such as most elements' outer s, or in no orbital, as between the atoms. Most metals' empty p shells aren't projected on, so their neighbours' counts and shares take in part of that weight.", "These states are calculated without spin–orbit coupling, which would split Te 5p."], "structure": {"cell": {"a": 12.737, "b": 3.909, "c": 10.99, "beta": 116.56}, "sites": [["Pd", "4i", 0.336, 0, 0.6711], ["Ti", "2a", 0, 0, 0], ["Te", "4i", 0.0012, 0, 0.7491], ["Te", "4i", 0.3279, 0, 0.9147], ["Te", "4i", 0.3246, 0, 0.4227]], "relaxed_in": "r²SCAN+rVV10", "starting_structure": "a calculated one from the Alexandria database"}, "values": {"filled_shells": {"Pd 4d": {"electrons_per_atom": 9.1, "centre_eV": -4.16, "lower_mark_eV": -5.4, "upper_mark_eV": -2.5}, "Ti 3d": {"electrons_per_atom": 2.7, "centre_eV": -2.45, "lower_mark_eV": -5.9, "upper_mark_eV": -0.7}, "Te 5s": {"electrons_per_atom": 1.9, "centre_eV": -11.55, "lower_mark_eV": -12.5, "upper_mark_eV": -7.7}, "Te 5p": {"electrons_per_atom": 4.2, "centre_eV": -3.08, "lower_mark_eV": -5.4, "upper_mark_eV": -1.0}}, "states_at_the_fermi_level_per_eV_per_atom": 0.58, "mean_states_per_eV_per_atom_in_ranges_from_the_fermi_level": {"−1.5 to 0 eV": 0.45, "−0.3 to 0 eV": 0.37, "0 to 0.3 eV": 0.69, "0 to 1.5 eV": 0.97}, "shares_at_the_fermi_level_percent": {"Te 5p": 61, "Ti 3d": 19, "Pd 4d": 15, "Te 5s": 2, "the rest": 3}, "states_at_the_fermi_level_per_eV_per_atom_of_its_element": {"Pd 4d": 0.38, "Ti 3d": 0.98, "Te 5s": 0.017, "Te 5p": 0.53}}, "ground_state": {"method": "r²SCAN+rVV10", "program": "our DFT code", "energy_above_hull_meV_per_atom": 82, "magnetic_order": "none"}, "notes_on_the_results": {"notes": ["Within 1.5 eV of the Fermi level the density of states, per eV and atom and averaged over about 0.1 eV, is highest (1.25) at +1.05 eV. Within 1.5 eV of the Fermi level it is lowest (0.27) at −0.50 eV."]}, "run_times": {"this_property": ["Our DFT code, r²SCAN+rVV10 single point with density of states (9 atoms, 10×10×10 k-mesh, 18×18×18 k-mesh for the density of states): 2.3 min on 16 vCPUs (AMD EPYC)."]}}